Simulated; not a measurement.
{"formula": "Co3Si4", "space_group": "C2/m", "property": "orbital make-up of the electronic states", "method": {"name": "r²SCAN, with Löwdin's projections of the states", "program": "our DFT code", "known_error": "In our tests on 61 crystals, our DFT code and VASP agreed within 0.05 eV on a centre and 1 point on a share nine times in ten, but another choice of orbitals often changes a share by 10 to 60% of itself, and typically moves a centre by 0.1 eV, or by 0.3 for an early metal's d and 0.7 for a metal's p."}, "notes": ["Our DFT code projects the states on free atoms' orbitals, made orthogonal by Löwdin's method, and our own script averages over energy, so counts and shares are approximate.", "A shell's centre is the mean energy of the middle 80% of its filled states, over all its element's atoms, and its marks are the means around their 10% and 90% points. Its count includes its share of the bonds, so a formally empty shell has one too.", "Energies are from the Fermi level, and states are counted down to −12 eV, or −17 for Si 3p. A shell may have gaps between its marks, so its centre is a mean and needn't be a level. Weight in a distant band can pull a mark far out, and the centre too.", "Densities of states are of both spins, and are converged to about 5%, except beside narrow peaks and in dips. Those at the Fermi level are averaged over about 0.1 eV, so beside a steep edge they take in its tail.", "The rest of the states lies in shells that aren't named, such as most elements' outer s, or in no orbital, as between the atoms. Most metals' empty p shells aren't projected on, so their neighbours' counts and shares take in part of that weight.", "The remaining notes are on the crystal's structure and ground state.", "r²SCAN puts the magnetic metals Cr, Fe and Co too low in energy beside many of their compounds, so one that has been made can seem unstable, most of all where that element is among its competing phases."], "caution": "The crystal's structure or ground state is in some doubt; see the notes after the results.", "structure": {"cell": {"a": 10.835, "b": 3.564, "c": 4.62, "beta": 103.82}, "sites": [["Co", "2a", 0, 0, 0], ["Co", "4i", 0.2136, 0, 0.3327], ["Si", "4i", 0.1795, 0, 0.8272], ["Si", "4i", 0.4346, 0, 0.6771]], "relaxed_in": "r²SCAN", "starting_structure": "a guess, made by putting other elements into a known structure and scaling its cell"}, "values": {"filled_shells": {"Co 3d": {"electrons_per_atom": 8.0, "centre_eV": -2.21, "lower_mark_eV": -4.6, "upper_mark_eV": -0.6}, "Si 3p": {"electrons_per_atom": 2.7, "centre_eV": -4.25, "lower_mark_eV": -9.0, "upper_mark_eV": -1.1}}, "states_at_the_fermi_level_per_eV_per_atom": 0.59, "mean_states_per_eV_per_atom_in_ranges_from_the_fermi_level": {"−1.5 to 0 eV": 0.97, "−0.3 to 0 eV": 0.61, "0 to 0.3 eV": 0.55, "0 to 1.5 eV": 0.39}, "shares_at_the_fermi_level_percent": {"Co 3d": 68, "Si 3p": 24, "the rest": 8}, "states_at_the_fermi_level_per_eV_per_atom_of_its_element": {"Co 3d": 0.95, "Si 3p": 0.25}}, "ground_state": {"method": "r²SCAN", "program": "our DFT code", "energy_above_hull_meV_per_atom": 235, "magnetic_order": "antiferromagnetic"}, "repeats": [{"of": "the analysis of the shells", "report": ["Our own script projected VASP's r²SCAN states of our DFT code's structure on free atoms' orbitals, made orthogonal by Löwdin's method, so counts and shares are approximate.", "Filled states per atom, of the shells that this analysis covers, with their centre, and in brackets their mean energies around the 10% and the 90% mark: Co 3d, 8.0 electrons at −2.21 eV (−4.56 to −0.62); Si 3p, 2.7 electrons at −4.27 eV (−9.10 to −1.12).", "Energies are from the Fermi level, and states are counted down to −12 eV, or −17 for Si 3p. A shell may have gaps between its marks, and a little weight in a distant band can pull either one far out."]}, {"of": "the analysis of the Fermi level", "report": ["Our own script projected VASP's r²SCAN states of our DFT code's structure on free atoms' orbitals, made orthogonal by Löwdin's method, so counts and shares are approximate.", "States at the Fermi level, per eV and per atom of each element: Co 3d 0.944 and Si 3p 0.246. So the states there are 68% Co 3d, 24% Si 3p and 8% in other orbitals.", "All the states, of both spins, per eV and atom: 0.592 at the Fermi level. Below it they average 0.608 over 0.3 eV and 0.972 over 1.5 eV, and above it 0.547 and 0.387.", "Within 1.5 eV of the Fermi level, and averaged over about 0.1 eV, that density is highest (1.30) at −0.90 eV. It is lowest (0.17) at the upper end of that range."]}], "notes_on_the_results": {"notes": ["Within 1.5 eV of the Fermi level the density of states, per eV and atom and averaged over about 0.1 eV, is highest (1.30) at −0.90 eV. Within 1.5 eV of the Fermi level it is lowest (0.17) at the upper end of that range.", "The remaining notes are on the crystal's structure and ground state.", "Another structure of this formula, one built by analogy with a form of Rh₃Si₄, in space group Pnma, lies 159 meV per atom below the crystal.", "DFT often gives a metal weak moments that the real one lacks, so this one's may not be real."]}, "run_times": {"this_property": ["Our DFT code, r²SCAN single point with density of states (14 atoms, 11×11×11 k-mesh, 19×19×19 k-mesh for the density of states, spin-polarised): 3.3 min on 16 vCPUs (AMD EPYC)."]}}